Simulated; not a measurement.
{"formula": "Cs2UBr5Cl", "space_group": "I4mm", "property": "refractive index and optical absorption", "method": {"name": "r²SCAN+U by independent particles, moved to HSE06's gap, without excitons, local fields, phonons or spin–orbit coupling", "program": "dft", "known_error": "We have no test on magnets, and in our tests on 54 other crystals with direct gaps over 1.2 eV, it missed the refractive index measured below the gap by 3% on average."}, "notes": ["In a magnet one shift for all transitions is crude, and those within an ion's own shell, which colour many such crystals, are missing. Its magnetic order, with its orbitals, has less symmetry than the given structure, and so adds to any difference between polarisations. Domains, or warmth, would average that part out. With uranium, spin–orbit coupling could lower the edge by anything from almost nothing to about 1.2 eV, and no value from this spectrum is corrected for that. If p, d or f levels of uranium form a band edge, spin–orbit coupling mixes them, which can brighten a weak or forbidden transition, though not one that parity forbids, and can shrink the spread between polarisations. r²SCAN+U misplaces the f levels of uranium, so the transitions from or to them are unreliable.", "Spin–orbit coupling, which is left out, splits a partly filled f shell, and may change the gap and this spectrum markedly.", "The onsets share the error of HSE06's gap. We have no test on such magnets, and in our tests on four magnetic dioxides of actinides HSE06 missed the measured gap by 0.3 eV on average.", "Coordinates of k are in the reciprocal axes of the conventional cell.", "The remaining notes are on the crystal's structure and ground state.", "The ground state's moments on uranium are the spins alone, without the orbital moments that spin–orbit coupling brings. The real moments on uranium, and their order, may be quite different, or they may vanish.", "In our tests on UO₂, CeO₂ and CeF₃, the gap in r²SCAN+U was about 1 to 3 eV too narrow (against the measured gaps in Chen and Kaltsoyannis, J. Phys. Chem. C 126, 11426, 2022; Lukens et al., Chemical Science, 2023; and Itoh et al., Journal of Luminescence, 2009).", "With spin–orbit coupling a gap in r²SCAN+U is usually too narrow, so it needn't be nearer the real one than the gap without.", "r²SCAN+U can choose the wrong magnetic order, or give one to a crystal that really has none."], "caution": "Some of these results are doubtful; see the notes after them.", "values": {"refractive_index_at_long_wavelengths": 1.76, "electronic_permittivity": 3.09, "refractive_index_at_589_nm": 1.79, "refractive_index_at_589_nm_by_polarisation": {"across c": 1.8, "along c": 1.79}, "birefringence_at_long_wavelengths": 0.01, "birefringence_at_589_nm": 0.012, "abbe_number": 28, "onset_of_direct_absorption_at_1_per_μm_eV": 3.19, "onset_above_band_gap_eV": 0.1, "onset_of_direct_absorption_at_10_per_μm_eV": 5.17, "direct_absorption_at_589_nm_per_μm": 0, "efficiency_of_an_ideal_solar_cell_0.5_μm_thick_by_direct_absorption_percent": 0.8}, "structure": {"cell": {"a": 7.931, "c": 11.054}, "sites": [["Cs", "4b", 0, 0.5, 0], ["U", "2a", 0, 0, 0.2484], ["Br", "2a", 0, 0, 0.5], ["Br", "8c", 0.249, 0.249, 0.2505], ["Cl", "2a", 0, 0, 0.0125]], "relaxed_in": "r²SCAN+U (U = 1 eV on uranium)", "starting_structure": "a calculated one from the Alexandria database"}, "ground_state": {"method": "r²SCAN+U", "program": "dft", "energy_above_hull_meV_per_atom": 2, "magnetic_order": "ferromagnetic", "kind_of_order_is_decided_in_this_method": false}, "notes_on_the_results": {"notes": ["Every transition is moved up by 1.29 eV, which makes the least direct gap 3.12 eV, as in HSE06. The band gap in HSE06 is 3.09 eV, and without phonons nothing is absorbed between the two.", "The transition across r²SCAN+U's least direct gap, at the zone-boundary point k = (0.5, 0, 0.5), is forbidden or nearly so: its Kane energy 2|p|²/m is under 0.01 eV. No transition at that point up to 3.0 eV higher has a mean Kane energy of 1 eV.", "Some polarisation reaches 1 per μm at 3.17 eV, but from 3.31 to 4.01 eV none does, and only at 4.12 eV do they all. By axis, it is first reached at 3.18 eV across c and 3.20 eV along c. In between, the strongest absorption falls back to 0.00 per μm, at 3.52 eV.", "Up to 10 eV, the mean ε₂, smoothed by 0.1 eV, has peaks of 1.7 at 5.5 eV, 3.1 at 7.1 eV and 4.0 at 9.1 eV.", "Sunlight (AM1.5G) offers 1.4 mA/cm² above the band gap of 3.09 eV, of which a film 500 nm thick on a mirror, with no reflection at its front, absorbs 0.3. With only the radiative loss of a perfect absorber with that gap, a film's efficiency would be 0.8%.", "The order of its spins splits polarisations that the given structure makes alike, so the spread of the onsets is unsure, and the birefringence may owe something to that order.", "A weaker band lies below the main absorption, and the onset at 1 per μm may be either's.", "The remaining notes are on the crystal's structure and ground state.", "The magnetic order is undecided, since the lowest states are too close to rank with confidence. The spins lie 7.9 Å or more apart and hardly couple, so they would be paramagnetic at all but the lowest temperatures.", "The gap depends on the order: in r²SCAN+U and on the same k-points, another state, with opposed spins and no net moment, has a gap that is 0.09 eV wider.", "An order of the f orbitals strains the crystal by up to 0.4% and shifts atoms by up to 0.08 Å, which is averaged out in the structure that is given."]}, "run_times": {"this_property": ["HSE06 single point with band energies, 2 runs (9 atoms, 3×3×3 k-mesh, bands at 7 k-points, spin-polarised): 13 to 75 min each on 16 vCPUs (Intel Xeon).", "PBEsol+U single point, 3 runs (9 atoms, 2×2×2 k-mesh, spin-polarised): 18 to 67 s each on 4 vCPUs (Intel Xeon), summing to 1.8 min.", "PBEsol+U search for the lowest filling of the orbitals (9 atoms, 2×2×2 k-mesh, spin-polarised, light settings): 2.8 min on 4 vCPUs (Intel Xeon).", "r²SCAN+U single point with independent-particle optics, 2 runs (9 atoms, 128 k-points, spin-polarised): 78 s (1 k-point for the optics, 32 empty bands) and 4.4 min (71 empty bands, k·p interpolation between the k-points) on 16 vCPUs.", "Together these used 25 vCPU-hours."]}}